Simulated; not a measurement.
{"formula": "C35H33NO4S", "space_group": "P1", "property": "effective masses", "method": {"name": "r²SCAN+rVV10 without spin–orbit coupling or phonons, as the bare bands' conductivity masses, averaged over each edge's carriers at 300 K", "program": "The DFT code and BoltzTraP2 26.3.1"}, "notes": ["A carrier's mass is the harmonic mean over directions.", "The distance to the next band is the least at one k-point, among the states within 0.1 eV of the edge.", "A density-of-states mass gives the effective density of states at 300 K, and can lie under the conductivity mass where a band isn't parabolic.", "Values are capped at 50 mₑ. A heavier mass is only rough, and the interpolation's noise can make it far too light.", "Coordinates of k are in the reciprocal axes of the conventional cell.", "The remaining notes are on the crystal's structure and ground state.", "In a crystal of molecules, the gap in r²SCAN+rVV10 was typically 35 to 45% narrower than by G₀W₀ in our tests."], "values": {"electron_mass_mₑ": 33, "electron_masses_by_direction_mₑ": {"at 9° from [101]": 16, "at 10° from [1−1−1]": "over 50", "at 4° from [110]": "over 50"}, "electron_density_of_states_mass_mₑ": 13, "effective_density_of_conduction_states_at_300_K_per_cm3": 1.2e+21, "conduction_bottom_at": "zone-boundary point k = (0, 0.5, 0)", "distance_to_the_next_conduction_band_eV": 0.77, "hole_mass_mₑ": 9.2, "hole_masses_by_direction_mₑ": {"at 15° from a": 4.8, "at 12° from [01−1]": 13, "at 6° from [111]": 23}, "hole_density_of_states_mass_mₑ": 6.0, "effective_density_of_valence_states_at_300_K_per_cm3": 3.7e+20, "valence_top_at": "zone-boundary point k = (0.5, −0.5, 0)", "distance_to_the_next_valence_band_eV": 0.16}, "structure": {"cell": {"a": 8.299, "b": 9.986, "c": 10.176, "alpha": 93.6, "beta": 110.78, "gamma": 114.52}, "sites": [["C", "1a", 0, 0, 0], ["C", "1a", -0.0029, 0.7297, 0.3027], ["C", "1a", -0.0175, 0.5089, 0.727], ["C", "1a", 0.0145, 0.7778, 0.5519], ["C", "1a", 0.0342, 0.9246, 0.772], ["C", "1a", 0.0709, 0.4638, 0.9663], ["C", "1a", 0.1789, 0.5861, 0.7519], ["C", "1a", 0.2223, 0.9161, 0.8528], ["C", "1a", 0.2232, 0.8065, 0.627], ["C", "1a", 0.2242, 0.3817, 0.3281], ["C", "1a", 0.2399, 0.6589, 0.6415], ["C", "1a", 0.2665, 0.5376, 0.9914], ["C", "1a", 0.2887, 0.329, 0.5771], ["C", "1a", 0.2947, 0.3068, 0.4422], ["C", "1a", 0.3195, 0.5983, 0.8849], ["C", "1a", 0.3567, 0.2598, 0.6822], ["C", "1a", 0.3725, 0.2135, 0.4153], ["C", "1a", 0.4342, 0.1678, 0.6526], ["C", "1a", 0.444, 0.1454, 0.5197], ["C", "1a", 0.4346, 0.9124, 0.2337], ["C", "1a", 0.4804, 0.828, 0.33], ["C", "1a", 0.5783, 0.0538, 0.2418], ["C", "1a", 0.6503, 0.4613, 0.211], ["C", "1a", 0.6727, 0.8824, 0.4324], ["C", "1a", 0.7193, 0.7918, 0.5356], ["C", "1a", 0.7374, 0.5057, 0.1161], ["C", "1a", 0.7371, 0.5502, 0.3518], ["C", "1a", 0.7687, 0.1098, 0.3457], ["C", "1a", 0.8169, 0.0232, 0.4388], ["C", "1a", 0.8773, 0.9752, 0.0835], ["C", "1a", 0.9119, 0.8831, 0.8595], ["C", "1a", 0.9105, 0.6406, 0.1626], ["C", "1a", 0.9123, 0.6857, 0.4], ["C", "1a", 0.9291, 0.8286, 0.6178], ["C", "1a", 0.9294, 0.4497, 0.8337], ["H", "1a", 0.0273, 0.416, 0.0482], ["H", "1a", 0.0707, 0.0429, 0.7672], ["H", "1a", 0.1308, 0.8356, 0.3367], ["H", "1a", 0.1309, 0.4242, 0.3479], ["H", "1a", 0.1513, 0.581, 0.5336], ["H", "1a", 0.146, 0.3035, 0.2209], ["H", "1a", 0.1865, 0.8096, 0.8868], ["H", "1a", 0.2291, 0.4006, 0.6008], ["H", "1a", 0.2955, 0.853, 0.5569], ["H", "1a", 0.3174, 1.0096, 0.9487], ["H", "1a", 0.2867, 0.8687, 0.1521], ["H", "1a", 0.3485, 0.4794, 0.3265], ["H", "1a", 0.3509, 0.2785, 0.7863], ["H", "1a", 0.3784, 0.5482, 0.0936], ["H", "1a", 0.3761, 0.194, 0.3106], ["H", "1a", 0.391, 0.6865, 0.6672], ["H", "1a", 0.3693, 0.719, 0.3268], ["H", "1a", 0.4724, 0.6562, 0.9046], ["H", "1a", 0.5099, 0.0772, 0.5], ["H", "1a", 0.5139, 0.3571, 0.1748], ["H", "1a", 0.5429, 0.1204, 0.167], ["H", "1a", 0.6701, 0.5135, 0.4258], ["H", "1a", 0.6719, 0.4345, 0.0078], ["H", "1a", 0.7661, 0.8705, 0.7992], ["H", "1a", 0.7932, 0.037, 0.049], ["H", "1a", 0.7741, 0.8561, 0.0627], ["H", "1a", 0.7768, 0.3918, 0.8131], ["H", "1a", 0.8798, 0.2202, 0.3524], ["H", "1a", 0.8876, 0.7723, 0.8835], ["H", "1a", 0.8703, 0.4955, 0.6237], ["H", "1a", 0.9662, 0.0654, 0.5173], ["H", "1a", 0.9696, 0.022, 0.1993], ["H", "1a", 0.9791, 0.675, 0.0889], ["O", "1a", 0.1591, 0.1117, 0.0421], ["O", "1a", 0.5958, 0.1691, 0.9252], ["O", "1a", 0.5918, 0.6896, 0.5563], ["O", "1a", 0.6407, 0.0308, 0.739], ["N", "1a", 0.3306, 0.9189, 0.7664], ["S", "1a", 0.5191, 0.0755, 0.7821]], "relaxed_in": "r²SCAN+rVV10", "starting_structure": "a measured one from the Crystallography Open Database"}, "ground_state": {"method": "r²SCAN+rVV10", "program": "dft", "energy_above_hull_meV_per_atom": 189, "magnetic_order": "none"}, "notes_on_the_results": {"notes": ["Electrons, whose edge lies at the zone-boundary point k = (0, 0.5, 0): 15.9 mₑ at 9° from [101], 57 at 10° from [1−1−1] and 100 at 4° from [110], with a harmonic mean of 33.1. Their density-of-states mass, with all bands and valleys, is 13.4 mₑ. At the edge's own wavevector, the next band lies 0.86 eV higher. Among the states within 0.1 eV of the edge, that vertical distance falls to about 0.77 eV."], "on_the_method": {"known_error": "We have no test on crystals of molecules or on bands as narrow as its electrons' and holes', whose masses depend strongly on the functional, and whose real carriers often hop as small polarons."}}, "run_times": {"this_property": ["r²SCAN+rVV10 single point with band energies, 5 runs (74 atoms, 18 k-points): from 10 s (bands at 1 k-point) to 3.3 min (bands at 320 k-points) on 16 vCPUs, summing to 9.7 min.", "BoltzTraP2, band interpolation and Boltzmann transport (74 atoms, 4 bands, 209 irreducible k-points): 2 s on 4 vCPUs (AMD EPYC).", "Together these used 2.6 vCPU-hours."]}}